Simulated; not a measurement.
{"formula": "Er2Re3Si5", "space_group": "P4/mnc", "property": "orbital make-up of the electronic states", "method": {"name": "r²SCAN, with Löwdin's projections of the states", "program": "our DFT code", "known_error": "In our tests on 61 crystals, our DFT code and VASP agreed within 0.05 eV on a centre and 1 point on a share nine times in ten, but another choice of orbitals often changes a share by 10 to 60% of itself, and typically moves a centre by 0.1 eV, or by 0.3 for an early metal's d and 0.7 for a metal's p."}, "notes": ["Our DFT code projects the states on free atoms' orbitals, made orthogonal by Löwdin's method, and our own script averages over energy, so counts and shares are approximate.", "A shell's centre is the mean energy of the middle 80% of its filled states, over all its element's atoms, and its marks are the means around their 10% and 90% points. Its count includes its share of the bonds, so a formally empty shell has one too.", "Energies are from the Fermi level, and states are counted down to −12 eV, or −17 for Er 5d and Si 3p. A shell may have gaps between its marks, so its centre is a mean and needn't be a level. Weight in a distant band can pull a mark far out, and the centre too.", "Densities of states are of both spins, and are converged to about 5%, except beside narrow peaks and in dips. Those at the Fermi level are averaged over about 0.1 eV, so beside a steep edge they take in its tail.", "The rest of the states lies in shells that aren't named, such as most elements' outer s, or in no orbital, as between the atoms. Most metals' empty p shells aren't projected on, so their neighbours' counts and shares take in part of that weight.", "The d shell of Er is wide enough to take in part of the neighbours' states, so its weight in the filled states and at the Fermi level can be too high.", "These states are calculated without spin–orbit coupling, which would split Re 5d.", "The remaining notes are on the crystal's structure and ground state.", "Er is calculated as trivalent, with its 4f electrons held in the core, so their moment and levels are left out. Its PAW file is pslibrary's, regenerated with an added f projector that was set by agreement with VASP.", "The ground state's values with spin–orbit coupling are our DFT code's without it, plus the changes that VASP finds in r²SCAN, since our DFT code can't add it with our PAW files that hold 4f electrons in the core."], "structure": {"cell": {"a": 10.926, "c": 5.46}, "sites": [["Er", "8h", 0.0783, 0.2376, 0], ["Re", "4d", 0, 0.5, 0.25], ["Re", "8h", 0.353, 0.6242, 0], ["Si", "4e", 0, 0, 0.2427], ["Si", "8g", 0.1723, 0.6723, 0.25], ["Si", "8h", 0.1863, 0.4728, 0]], "relaxed_in": "r²SCAN", "starting_structure": "a calculated one from the Materials Project"}, "values": {"filled_shells": {"Er 5d": {"electrons_per_atom": 2.3, "centre_eV": -3.15, "lower_mark_eV": -8.2, "upper_mark_eV": -0.8}, "Re 5d": {"electrons_per_atom": 6.3, "centre_eV": -2.89, "lower_mark_eV": -6.3, "upper_mark_eV": -0.8}, "Si 3p": {"electrons_per_atom": 2.8, "centre_eV": -4.2, "lower_mark_eV": -8.3, "upper_mark_eV": -1.3}}, "states_at_the_fermi_level_per_eV_per_atom": 0.36, "mean_states_per_eV_per_atom_in_ranges_from_the_fermi_level": {"−1.5 to 0 eV": 0.53, "−0.3 to 0 eV": 0.33, "0 to 0.3 eV": 0.41, "0 to 1.5 eV": 0.36}, "shares_at_the_fermi_level_percent": {"Re 5d": 53, "Er 5d": 19, "Si 3p": 18, "the rest": 9}, "states_at_the_fermi_level_per_eV_per_atom_of_its_element": {"Er 5d": 0.35, "Re 5d": 0.64, "Si 3p": 0.13}}, "ground_state": {"method": "r²SCAN", "program": "our DFT code", "energy_above_hull_meV_per_atom": 0, "magnetic_order_without_4f_moments": "none"}, "notes_on_the_results": {"notes": ["Within 1.5 eV of the Fermi level the density of states, per eV and atom and averaged over about 0.1 eV, is highest (0.83) at −1.35 eV. Within 1.5 eV of the Fermi level it is lowest (0.17) at +1.30 eV."]}, "run_times": {"this_property": ["Our DFT code, r²SCAN single point with density of states (40 atoms, 112 k-points, 432-point k-mesh for the density of states): 4.0 min on 16 vCPUs (Intel Xeon)."]}}